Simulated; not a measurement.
{"formula": "CaVO3", "space_group": "C2/m", "property": "magnetic ground state among collinear orders", "method": {"name": "r²SCAN", "program": "dft", "known_error": "On oxides and halides that come out as metals without a U in our tests, it told rightly whether a magnet has a net moment or is an antiferromagnet in 25 of 44, and gave moments to 32 of 38 that have no magnetic order. Its competing phases and elements may have used any of our builds. Put on one zero, their energies agreed within 0.13 meV per atom in nine of ten, but about one magnetic run in fifty ended in another state."}, "notes": ["The moments are spins alone, and a site's is that within a sphere whose radius is about 0.4 of its atom's shortest bond.", "The polarisation is averaged over about 0.1 eV.", "Without a U, r²SCAN can turn an insulating oxide or halide with moments into a metal.", "r²SCAN can give a metal moments that are too large, or that the real one lacks, and can choose the wrong order."], "caution": "Some of these results are doubtful; see the notes after them.", "structure": {"cell": {"a": 7.541, "b": 7.474, "c": 5.333, "beta": 134.71}, "sites": [["Ca", "4i", 0.2419, 0, 0.4929], ["V", "4e", 0.25, 0.25, 0], ["O", "4g", 0, 0.21, 0], ["O", "4h", 0, 0.214, 0.5], ["O", "4i", 0.3212, 0, 0.0666]], "relaxed_in": "r²SCAN", "starting_structure": "a calculated one from the Alexandria database"}, "values": {"magnetic_order": "ferromagnetic", "kind_of_order_is_decided_in_this_method": true, "net_moment_μB_per_formula_unit": 1.0, "magnetisation_T": 0.22, "site_moments_μB": {"V": 0.81}, "spin_polarisation_at_fermi_level_percent": 100, "whole_band_gap_of_the_insulating_spin_eV": 2.49, "list_of_orders": [{"order": "parallel spins", "energy_meV_per_magnetic_atom": 0}, {"order": "spins opposed in none of the V–V pairs at 3.73 Å, none at 3.75 Å, all at 3.81 Å and all at 5.34 Å", "energy_meV_per_magnetic_atom": 6.9}, {"order": "spins opposed in half of the V–V pairs at 3.73 Å, none at 3.75 Å, half at 3.81 Å and half at 5.34 Å", "energy_meV_per_magnetic_atom": 10.8}, {"order": "spins opposed in half of the V–V pairs at 3.73 Å, half at 3.75 Å, half at 3.81 Å and 2/3 at 5.34 Å", "energy_meV_per_magnetic_atom": 15.6}, {"order": "spins opposed in all of the V–V pairs at 3.73 Å, all at 3.75 Å, all at 3.81 Å and none at 5.34 Å (0.5 μB on V)", "energy_meV_per_magnetic_atom": 82}]}, "ground_state": {"method": "r²SCAN", "program": "dft", "energy_above_hull_meV_per_atom": 7}, "notes_on_the_results": {"notes": ["By their coarse meshes of k-points, the list's energies can be several meV off.", "In r²SCAN+U the crystal comes out antiferromagnetic instead.", "The crystal's structure is within 0.1 Å of space group Imma.", "The crystal's relaxation began in space group P-1 with 10 atoms in the primitive cell, and ended within 0.03 Å of the higher symmetry of space group C2/m.", "The crystal lies 7 meV per atom above another structure of this formula, one from the Materials Project in space group Pnma.", "The pairs that O bridges at over 140° are V–O–V at 3.74 to 3.79 Å (157 to 164°).", "This is the lowest state found from 14 collinear starts. The list's distances and energies, per V, are from rougher runs with fewer k-points, on the structure relaxed from parallel spins. With the two compared states relaxed and with the full k-points, the best other state lies 8.0 meV per V higher. The list leaves out further states, from +16.7 up.", "It is a half-metal, with its gap in the minority spin."]}}